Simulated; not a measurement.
{"formula": "Zr3CoSn2", "space_group": "Pnma", "property": "altermagnetism and spin splitting", "method": {"name": "r²SCAN", "program": "The DFT code and BoltzTraP2 26.3.1", "known_error": "Its classing of a given order agreed with a second analysis for all 137 antiferromagnets in our tests, and r²SCAN overstated the largest splitting by 40% in the one metal that we set against photoemission (Yang et al., arXiv:2405.12575)."}, "notes": ["These values belong to the calculated collinear order, which may well not be the real one, and another order would have others.", "The remaining notes are on the crystal's structure and ground state.", "r²SCAN puts the magnetic metals Cr, Fe and Co too low in energy beside many of their compounds, so one that has been made can seem unstable, most of all where that element is among its competing phases.", "r²SCAN can give a metal moments that are too large, or that the real one lacks, and can choose the wrong order."], "caution": "The crystal's structure or ground state is in some doubt; see the notes after the results.", "values": {"is_altermagnet": true, "largest_spin_moment_within_a_sphere_μB": 1.42, "wave_type": "d", "mean_splitting_in_the_top_1_eV_of_filled_states_eV": 0.029, "mean_splitting_in_the_bottom_1_eV_of_empty_states_eV": 0.028, "largest_splitting_in_those_filled_states_eV": 0.188, "largest_spin_polarisation_of_a_current_percent": 20, "is_clearly_below_other_sorts_of_order": null, "best_other_order_less_best_altermagnet_meV_per_magnetic_atom": 4.4}, "structure": {"cell": {"a": 11.431, "b": 4.266, "c": 10.291}, "sites": [["Zr", "4c", 0.0485, 0.25, 0.1438], ["Zr", "4c", 0.2356, 0.25, 0.8051], ["Zr", "4c", 0.348, 0.25, 0.0813], ["Co", "4c", 0.1215, 0.25, 0.3944], ["Sn", "4c", 0.3255, 0.25, 0.5079], ["Sn", "4c", 0.4981, 0.25, 0.8351]], "relaxed_in": "r²SCAN", "starting_structure": "a guess, made by putting other elements into a known structure and scaling its cell"}, "ground_state": {"method": "r²SCAN", "program": "dft", "energy_above_hull_meV_per_atom": 99, "magnetic_order": "antiferromagnetic"}, "notes_on_the_results": {"notes": ["In the calculated order, spins are parallel out to 4.27 Å, and opposed in all of the Co–Co pairs at 6.30 Å and in all at 6.44 Å. The real crystal's pattern can be another.", "It is an altermagnet, of d-wave type. No translation or inversion takes one spin's atoms to the other's, but a twofold screw rotation does. So the two spins' bands are split, with a sign that changes across two surfaces through Γ. Of the orders that were searched, the best that isn't an altermagnet lies 4.4 meV per Co higher. That compares the best order of each sort on the structure and k-points of the search's rougher runs, and so leaves out what each gains by relaxing. An order that alternates from cell to cell is no altermagnet. For each of the 7 distinct ways to double the cell, the one that is most like this order was also run, with no atom moved from this order's own relaxed structure. The lowest of those, which alternates across the (100) planes, lies 10 meV per Co higher. The energy that is given for the best other order counts the lowest of the doubled cells too.", "The splittings leave out spin–orbit coupling, and are between each band and the same band of the other spin at its k-point. A mean splitting is over a mesh of 251 k-points that is skewed to keep off the planes where symmetry allows no splitting. The largest splitting found in the top 1 eV of the filled states is 0.19 eV, between −0.02 and +0.17 eV from the Fermi level, at a point near k = (0.19, 0.33, 0.36). Bands are paired in order of energy, which understates a splitting where they cross. By BoltzTraP2, at 300 K and with one relaxation time for both spins, a current is polarised by up to 20%, one way roughly along [2 0 3] and the other way roughly along [2 0 −3]. Here k is in the reciprocal axes of the conventional cell.", "The remaining notes are on the crystal's structure and ground state.", "The crystal's relaxation moved far from the starting structure."]}, "run_times": {"this_property": ["r²SCAN single point with band energies (24 atoms, 192 k-points, bands at 125 k-points, spin-polarised): 3.0 min on 16 vCPUs (Intel Xeon).", "BoltzTraP2, band interpolation and Boltzmann transport for one spin (24 atoms, 13 bands, 126 irreducible k-points): 3 s on 16 vCPUs (Intel Xeon).", "r²SCAN single point, 8 runs (spin-polarised): from 86 s (24 atoms, 96 k-points) to 4.4 min (48 atoms, 48 k-points) on 16 vCPUs (Intel Xeon), summing to 22 min.", "Together these used 6.6 vCPU-hours."]}}